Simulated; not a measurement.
{"material": "amorphous Ti₀.₇Ga₀.₃O₁.₈₅ on monolayer MoTe₂", "family": "amorphous insulators on monolayer channels", "design": {"channel": "MoTe2", "host": "Ti", "guest": "Ga", "share": 0.3, "nitrogen": 0}, "what": "one cell of amorphous Ti₀.₇Ga₀.₃O₁.₈₅", "formula": "Ga12Ti28O74", "method": "Quenched from the melt with the learned potential PET-MAD, which also gave the vibrations, and relaxed with its cell in r²SCAN (our DFT code). The gap with vibrations is from one snapshot, so its difference from the gap at rest is noisy. A gap is at Γ. It passes over one filled level for every 20 anions, and up to as many empty ones that are spread over fewer than ten atoms. The number of empty levels that are passed over is 2 in r²SCAN, 0 in HSE06, and in dielectric-dependent PBE0 0 at rest and 2 in the snapshot. So those four gaps may not all end on the same level. With no empty level passed over in each, and the same filled ones, the gaps would be 3.29, 4.54, 5.07 and 4.76 eV. Our DFT code is version 0.2.0, and VASP is version 6.6.1, in our patched build r10. PET-MAD gives forces in two ways, as the gradient of its energy and by a quicker direct prediction, which needn't agree with it. This cell was quenched with the gradient, and the glasses in the method's own check against measurements with the direct forces. The optical permittivity is from r²SCAN in VASP.", "check_against_measurements": {"summary": "This method failed its check, against 20 barriers for holes by photoemission on MoS₂ and WS₂ of one or more layers. A change of insulator was 1.31 eV off (root mean square), where 0.5 was allowed and predicting no change gives 1.28. The values were 1.0 eV off, and the worst, one each of TiO₂ and ZnO, 2.5 eV. Three changes of channel on silica were 0.95 eV off, against 0.57. Six conduction edges by internal photoemission were from 0.4 eV too low to 1.4 eV too high. These figures are from before hydrogen was tethered to the anions in the melt. The channel's gap, which the barrier for electrons subtracts, is unchecked, as are the density, the permittivity and the bonds.", "properties": {}}, "caveats": ["By our own rule, a cell is partly crystallised if its cations' strongest Bragg peak is over half a perfect crystal's. Glassy ones have 0.15 to 0.4 of it, and some lie between.", "The hybrid's gaps of these glasses can miss those of real films by about 2 eV either way. Silica's is 9.9 eV against a measured 8.9 (Afanas'ev and Stesmans, 2000)."], "quench_ps": 13.8, "partly_crystallised": false, "density_g_cm3": 3.874, "optical_permittivity_zz": 4.415, "gap_ev": {"r2scan": 3.385, "hse06": 4.536, "dielectric_dependent_pbe0": 5.069, "dielectric_dependent_pbe0_with_vibrations": 4.937}, "cations": {"Ga": {"anions_around": 4.417, "median_bond_angstrom": 1.864}, "Ti": {"anions_around": 5.357, "median_bond_angstrom": 1.925}}, "largest_force_left_ev_angstrom": 0.02, "structure_from_learned_potential": {"lattice_angstrom": [[11.366, 0.0, 0.0], [0.0, 11.366, 0.0], [0.0, 0.0, 11.366]], "sites_fractional": [["O", 0.2586, 0.776, 0.9146], ["O", 0.2257, 0.2965, 0.5868], ["O", 0.9022, 0.0339, 0.9771], ["O", 0.6402, 0.3321, 0.5325], ["Ti", 0.5528, 0.7246, 0.6922], ["Ti", 0.7584, 0.5726, 0.085], ["Ga", 0.9277, 0.0992, 0.6345], ["Ti", 0.9917, 0.802, 0.2302], ["O", 0.2365, 0.7954, 0.4627], ["O", 0.3985, 0.2569, 0.4159], ["O", 0.9532, 0.2462, 0.0917], ["Ti", 0.5505, 0.3791, 0.1212], ["O", 0.7505, 0.8994, 0.1187], ["O", 0.4943, 0.6268, 0.8092], ["O", 0.0284, 0.3902, 0.7079], ["Ti", 0.4507, 0.0092, 0.8651], ["Ga", 0.9631, 0.5048, 0.6147], ["O", 0.5863, 0.5967, 0.5976], ["O", 0.2444, 0.4401, 0.3842], ["Ga", 0.0303, 0.1274, 0.0002], ["O", 0.4014, 0.0653, 0.2129], ["Ti", 0.7592, 0.3576, 0.6339], ["O", 0.105, 0.9577, 0.5338], ["Ti", 0.1371, 0.2853, 0.7246], ["O", 0.1256, 0.6029, 0.9053], ["O", 0.0626, 0.2288, 0.4346], ["Ti", 0.737, 0.0854, 0.4346], ["O", 0.3647, 0.5335, 0.9576], ["O", 0.3402, 0.9772, 0.9768], ["O", 0.2386, 0.112, 0.3659], ["O", 0.1213, 0.2081, 0.8934], ["O", 0.4118, 0.3921, 0.2021], ["O", 0.2917, 0.8538, 0.1691], ["Ti", 0.55, 0.3248, 0.4018], ["O", 0.5852, 0.1429, 0.4014], ["O", 0.5389, 0.3066, 0.9773], ["O", 0.7306, 0.1562, 0.0969], ["O", 0.8221, 0.2171, 0.6532], ["O", 0.8115, 0.208, 0.3338], ["Ti", 0.7643, 0.8395, 0.5111], ["Ti", 0.5102, 0.633, 0.9746], ["Ti", 0.553, 0.2673, 0.8248], ["O", 0.7417, 0.4089, 0.1011], ["Ti", 0.0691, 0.0488, 0.4125], ["O", 0.0926, 0.7258, 0.3233], ["O", 0.9135, 0.8006, 0.5243], ["O", 0.928, 0.7512, 0.8794], ["O", 0.6991, 0.7956, 0.6571], ["Ti", 0.1939, 0.8835, 0.0055], ["O", 0.504, 0.4861, 0.3987], ["Ti", 0.4441, 0.9105, 0.1202], ["Ti", 0.9828, 0.6425, 0.981], ["Ti", 0.3669, 0.4882, 0.7932], ["O", 0.0964, 0.9479, 0.8789], ["O", 0.9003, 0.6521, 0.1234], ["O", 0.7295, 0.9488, 0.369], ["O", 0.6869, 0.6674, 0.1924], ["Ti", 0.7949, 0.2712, 0.1765], ["Ga", 0.7638, 0.51, 0.8382], ["O", 0.6958, 0.3656, 0.7946], ["Ti", 0.2506, 0.1402, 0.1791], ["Ti", 0.2247, 0.2849, 0.4299], ["O", 0.0706, 0.7923, 0.0751], ["Ga", 0.3348, 0.879, 0.5634], ["O", 0.5558, 0.999, 0.0005], ["O", 0.8758, 0.4063, 0.5142], ["O", 0.9302, 0.3927, 0.2654], ["Ti", 0.4236, 0.0921, 0.3735], ["O", 0.2544, 0.3672, 0.824], ["O", 0.164, 0.2758, 0.2349], ["O", 0.4709, 0.3769, 0.7406], ["Ti", 0.9219, 0.9112, 0.8629], ["Ga", 0.1365, 0.9672, 0.71], ["O", 0.654, 0.7414, 0.4197], ["O", 0.6044, 0.113, 0.7927], ["Ga", 0.6653, 0.9671, 0.732], ["O", 0.1207, 0.7923, 0.6833], ["O", 0.2987, 0.9555, 0.701], ["O", 0.3992, 0.1643, 0.8368], ["O", 0.313, 0.2326, 0.0711], ["Ti", 0.5261, 0.6482, 0.459], ["Ga", 0.2803, 0.2357, 0.9195], ["Ti", 0.7243, 0.0092, 0.0159], ["Ga", 0.9257, 0.3047, 0.4028], ["Ga", 0.1946, 0.6954, 0.7878], ["Ti", 0.0781, 0.7621, 0.5208], ["O", 0.6816, 0.6145, 0.9371], ["O", 0.5422, 0.877, 0.2345], ["O", 0.4206, 0.9757, 0.469], ["O", 0.4498, 0.7589, 0.5734], ["Ga", 0.2268, 0.5665, 0.0366], ["O", 0.3956, 0.6684, 0.3545], ["O", 0.0793, 0.1317, 0.6854], ["Ti", 0.0486, 0.3587, 0.1649], ["O", 0.033, 0.9559, 0.2907], ["O", 0.1447, 0.0547, 0.0943], ["O", 0.7516, 0.9313, 0.8664], ["O", 0.5543, 0.534, 0.0976], ["O", 0.9302, 0.96, 0.7149], ["Ga", 0.2593, 0.749, 0.2954], ["O", 0.2758, 0.6076, 0.1858], ["O", 0.9106, 0.072, 0.4763], ["O", 0.5214, 0.8909, 0.7692], ["O", 0.6275, 0.3184, 0.2578], ["Ti", 0.3574, 0.5093, 0.2968], ["O", 0.2822, 0.5864, 0.7073], ["O", 0.4816, 0.7715, 0.0297], ["Ti", 0.6975, 0.8122, 0.2517], ["O", 0.8809, 0.5202, 0.9484], ["O", 0.8541, 0.7882, 0.3019], ["O", 0.8181, 0.5217, 0.688], ["O", 0.0963, 0.4815, 0.0819], ["O", 0.0588, 0.6094, 0.5499], ["O", 0.7216, 0.0006, 0.5818]]}, "structure_after_r2scan": {"lattice_angstrom": [[11.44, 0.006, 0.159], [0.006, 11.167, -0.18], [0.159, -0.18, 11.282]], "sites_fractional": [["O", 0.2594, 0.7862, 0.9075], ["O", 0.2053, 0.3199, 0.5839], ["O", 0.8981, 0.0351, 0.9775], ["O", 0.6308, 0.3493, 0.5304], ["Ti", 0.553, 0.7184, 0.6907], ["Ti", 0.7726, 0.5705, 0.0931], ["Ga", 0.923, 0.1, 0.6248], ["Ti", 0.9881, 0.7953, 0.2351], ["O", 0.2375, 0.782, 0.4634], ["O", 0.3938, 0.2541, 0.4452], ["O", 0.9547, 0.2444, 0.0905], ["Ti", 0.5594, 0.3687, 0.1322], ["O", 0.7576, 0.8929, 0.1183], ["O", 0.5043, 0.6214, 0.8169], ["O", 0.0084, 0.396, 0.7227], ["Ti", 0.4602, 0.0094, 0.874], ["Ga", 0.9548, 0.5127, 0.6255], ["O", 0.5794, 0.5927, 0.59], ["O", 0.2637, 0.4441, 0.3739], ["Ga", 0.0349, 0.1211, 0.9921], ["O", 0.4034, 0.0731, 0.2073], ["Ti", 0.7515, 0.3653, 0.6232], ["O", 0.1118, 0.9583, 0.5273], ["Ti", 0.1256, 0.2962, 0.7257], ["O", 0.1308, 0.6041, 0.8989], ["O", 0.0592, 0.228, 0.4331], ["Ti", 0.7327, 0.0943, 0.4424], ["O", 0.3625, 0.5287, 0.9521], ["O", 0.3445, 0.9806, 0.9871], ["O", 0.2404, 0.1219, 0.3569], ["O", 0.1226, 0.2145, 0.8912], ["O", 0.4375, 0.3414, 0.2403], ["O", 0.2892, 0.8534, 0.1722], ["Ti", 0.5412, 0.3264, 0.398], ["O", 0.5817, 0.147, 0.4016], ["O", 0.5489, 0.3059, 0.9811], ["O", 0.7284, 0.1544, 0.1045], ["O", 0.8068, 0.2117, 0.6058], ["O", 0.818, 0.2046, 0.338], ["Ti", 0.774, 0.8393, 0.4951], ["Ti", 0.5074, 0.6202, 0.9866], ["Ti", 0.5583, 0.2617, 0.8262], ["O", 0.7392, 0.4091, 0.1036], ["Ti", 0.0692, 0.047, 0.4071], ["O", 0.0884, 0.7197, 0.3251], ["O", 0.9174, 0.7928, 0.5284], ["O", 0.9341, 0.7499, 0.8801], ["O", 0.6959, 0.792, 0.6506], ["Ti", 0.1953, 0.8888, 0.0096], ["O", 0.5059, 0.4931, 0.3928], ["Ti", 0.4403, 0.912, 0.1248], ["Ti", 0.9911, 0.646, 0.9823], ["Ti", 0.3749, 0.4901, 0.7853], ["O", 0.0932, 0.9601, 0.885], ["O", 0.9079, 0.6562, 0.1316], ["O", 0.7228, 0.9572, 0.3664], ["O", 0.6788, 0.6638, 0.1862], ["Ti", 0.7977, 0.2708, 0.1846], ["Ga", 0.7643, 0.4988, 0.8467], ["O", 0.7058, 0.3518, 0.7912], ["Ti", 0.2571, 0.1532, 0.1726], ["Ti", 0.226, 0.2938, 0.4275], ["O", 0.0747, 0.7892, 0.0763], ["Ga", 0.3302, 0.878, 0.5614], ["O", 0.5597, 0.9955, 0.0064], ["O", 0.8739, 0.419, 0.5137], ["O", 0.9267, 0.3966, 0.2658], ["Ti", 0.4189, 0.0956, 0.3736], ["O", 0.255, 0.3722, 0.8134], ["O", 0.1616, 0.2864, 0.2354], ["O", 0.4803, 0.3727, 0.742], ["Ti", 0.9209, 0.911, 0.8597], ["Ga", 0.131, 0.9743, 0.708], ["O", 0.6518, 0.7441, 0.4152], ["O", 0.6118, 0.1046, 0.7974], ["Ga", 0.6687, 0.9529, 0.7306], ["O", 0.117, 0.7951, 0.6861], ["O", 0.2916, 0.9622, 0.6975], ["O", 0.4067, 0.1649, 0.8404], ["O", 0.3089, 0.2536, 0.064], ["Ti", 0.5221, 0.6548, 0.4536], ["Ga", 0.2805, 0.2431, 0.91], ["Ti", 0.7266, 0.006, 0.0197], ["Ga", 0.9273, 0.309, 0.4049], ["Ga", 0.1996, 0.6991, 0.7813], ["Ti", 0.0793, 0.756, 0.5224], ["O", 0.6735, 0.5895, 0.9574], ["O", 0.5419, 0.8809, 0.2363], ["O", 0.4096, 0.9715, 0.4572], ["O", 0.4503, 0.7634, 0.5731], ["Ga", 0.2238, 0.5611, 0.0309], ["O", 0.4012, 0.6702, 0.3401], ["O", 0.0696, 0.1404, 0.6819], ["Ti", 0.0464, 0.3614, 0.1623], ["O", 0.0359, 0.9506, 0.281], ["O", 0.1483, 0.0635, 0.0942], ["O", 0.753, 0.9232, 0.8665], ["O", 0.505, 0.5201, 0.1279], ["O", 0.9332, 0.9648, 0.7133], ["Ga", 0.2572, 0.7405, 0.2934], ["O", 0.2741, 0.5985, 0.1811], ["O", 0.9135, 0.051, 0.4681], ["O", 0.519, 0.8873, 0.7747], ["O", 0.6486, 0.3261, 0.2693], ["Ti", 0.3775, 0.5056, 0.2779], ["O", 0.2975, 0.594, 0.7002], ["O", 0.4786, 0.7645, 0.035], ["Ti", 0.6921, 0.816, 0.2503], ["O", 0.8836, 0.5243, 0.9498], ["O", 0.8468, 0.7909, 0.3163], ["O", 0.806, 0.5304, 0.6939], ["O", 0.0876, 0.4868, 0.0756], ["O", 0.0638, 0.602, 0.5572], ["O", 0.7251, 0.9947, 0.5809]]}, "run_times": ["r²SCAN and HSE06 on the channel in our DFT code, 2 runs (3 to 12 atoms): 17 to 235 s each on 16 vCPUs (AMD EPYC, Intel Xeon).", "melt and quench of the film with PET-MAD, 16 runs (163 atoms): 2,691 to 2,985 s each on 4 vCPUs (AMD EPYC).", "relaxation of the sheet on the film with PET-MAD and D3, 16 runs (199 atoms): 531 to 1,310 s each on 4 vCPUs (AMD EPYC, Intel Xeon).", "r²SCAN+rVV10 relaxation of the stack in our DFT code, 16 runs (199 atoms): 141 to 781 s each on 16 vCPUs (AMD EPYC, Intel Xeon).", "melt, quench and vibrations of the glass with PET-MAD, on its energy's gradient, 6 runs (114 atoms): 4,845 to 5,196 s each on 4 vCPUs (AMD EPYC).", "r²SCAN relaxation of the glass in our DFT code, 6 runs (114 atoms): 196 to 610 s each on 16 vCPUs (AMD EPYC).", "levels of the glass in our DFT code, once with HSE06 and twice with dielectric-dependent PBE0, 6 runs (114 atoms): 370 to 831 s each on 16 vCPUs (AMD EPYC, Intel Xeon)."]}